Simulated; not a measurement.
{"formula": "Sr2ZnGa3Ge4", "space_group": "P-4m2", "property": "plasma frequency and Fermi velocity", "method": {"name": "r²SCAN", "program": "The DFT code and BoltzTraP2 26.3.1", "known_error": "In our tests on 28 metals, its plasma frequencies missed the measured ones by 13% in the median and were mostly too high, most of all in the magnets Fe and FeSn, at 1.7 and 2.6 times the measured."}, "notes": ["BoltzTraP2 interpolated the bands from 252 irreducible k-points. The sums over the Fermi surface are at 300 K, without spin–orbit coupling. The plasma frequency is Drude's, unscreened. All electrons are taken to have one mean free path λ, which isn't calculated. Correlations that make electrons heavier are left out."], "values": {"plasma_frequency_eV": 5.55, "rms_fermi_velocity_1e5_m_per_s": 11.4, "resistivity_times_mean_free_path_1e-16_ohm_m2": 19.7, "lowest_plasma_frequency_eV": 1.18, "highest_plasma_frequency_eV": 6.75, "resistivity_times_mean_free_path_along_best_axis_1e-16_ohm_m2": 13.6, "resistivity_times_mean_free_path_along_worst_axis_1e-16_ohm_m2": 192}, "structure": {"cell": {"a": 4.653, "c": 9.897}, "sites": [["Sr", "2g", 0, 0.5, 0.2496], ["Zn", "1a", 0, 0, 0], ["Ga", "1b", 0.5, 0.5, 0], ["Ga", "2g", 0, 0.5, 0.6208], ["Ge", "1c", 0.5, 0.5, 0.5], ["Ge", "1d", 0, 0, 0.5], ["Ge", "2g", 0, 0.5, 0.8745]], "relaxed_in": "r²SCAN", "starting_structure": "a calculated one from the Alexandria database"}, "ground_state": {"method": "r²SCAN", "program": "dft", "energy_above_hull_meV_per_atom": 61, "magnetic_order": "none"}, "notes_on_the_results": {"notes": ["The plasma frequency is 6.75 eV in the ab plane and 1.18 along c, with a root mean square of 5.55. On their own k-mesh, these sums have 0.19 states per eV and atom at the Fermi level.", "The resistivity times λ is 13.6 × 10⁻¹⁶ Ω m² in the ab plane and 192 along c, with a harmonic mean of 19.7."]}, "run_times": {"this_property": ["r²SCAN single point with band energies (10 atoms, 196 k-points, bands at 50 k-points): 26 s on 4 vCPUs (AMD EPYC).", "r²SCAN single point with band energies, 4 runs (10 atoms, 196 k-points): from 16 s (bands at 252 k-points) to 33 s (bands at 320 k-points) on 16 vCPUs (AMD EPYC), summing to 99 s.", "BoltzTraP2, band interpolation and Boltzmann transport, 3 runs (10 atoms): from 9 s (5 bands, 50 irreducible k-points) to 12 s (6 bands, 252 irreducible k-points) on 4 vCPUs (AMD EPYC), summing to 30 s.", "Together these used 30 vCPU-minutes."]}}